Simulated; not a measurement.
{"material": "Cr₃Pt on Si(110)", "family": "metallic compounds on silicon and germanium", "design": {"semiconductor": "Si", "face": "(110)", "contact": "Cr3Pt"}, "method": "Our DFT code. The contact is strained by up to 7% to fit the semiconductor's face, in up to eight orientations. For each, the learned potential PET-MAD searches where the two crystals end and how their outer atoms lie. Cells are ranked by its interface energy plus its energy for straining 1 nm of the contact. The lowest four, of those within 0.4 J/m² of the lowest, are relaxed in r²SCAN with PAW at 480 eV. Each alternates semiconductor and contact, with no vacuum and two interfaces, which are searched separately. Unless the face is polar, its barrier is the mean of the two. The electrostatic potential in the semiconductor's middle places the bulk's HSE06 band edges against r²SCAN's Fermi level, and the result is the mean over the cells. A cell's k-mesh is shifted to leave out the zone's centre and its other high-symmetry points, so that r²SCAN's narrow gap holds the Fermi level back less. VASP supplied the edges' small steps from the k-mesh to the true extrema, and the valence edge's rise by spin–orbit coupling.", "check_against_measurements": {"summary": "This method failed its comparison with measurements on such contacts. Against published barriers of 12 compound contacts on Si and Ge, half of them sputtered nitrides and most with one reading, it was 0.30 eV off (root mean square). The difference between two contacts was 0.36 eV off, which is worse than the 0.26 eV of predicting none, and had the right sign in only 7 of 18 pairs that differ by 0.2 eV or more. Three of the nitrides, including the worst miss, had an amorphous layer at the interface, which the calculation lacks, but it fails without them too. SiGe and interface energies are unchecked. So these values are this method's, and aren't known to be a real contact's.", "properties": {}}, "no_result": "1 of its 1 cells gave no result, as their electrons didn't reach self-consistency, their distances or energies were impossible, or their runs were lost.", "run_times": ["structure search with the learned potential PET-MAD (149 atoms): 957 s on 16 vCPUs (AMD EPYC)."]}